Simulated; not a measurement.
{"title": "K dissolved in Ta₂N", "series": ["Guests in Ta₂N, on the Ta site", "K in conducting nitrides, on a metal's site"], "method": "Plane-wave PAW DFT in our DFT code, in a neutral periodic cell of the ideal crystal, of fixed size, at 0 K, with no zero-point energy or spin–orbit coupling. The learned potential PET-OMat-S 1.0 proposed starting structures, and gives none of the values. r²SCAN relaxed them with quicker settings: a 2×2×2 k-mesh, a smearing of 0.2 eV, coarser grids, larger cores for a host's late metals, and plane waves that fade out around 390 eV. r²SCAN's energies are single points at those structures, on a 6×6×6 mesh (interpolated from a coarser one) with that cutoff at 510 eV and a search for lower electronic and magnetic states, and are extrapolated from a smearing of 0.1 eV to none. PBEsol, RPBE and optB86b-vdW gave single points on the coarse mesh, with spin only where r²SCAN has moments and with those structures stretched to each one's own lattice, and take r²SCAN's correction for the mesh. Tantalum has 13 valence electrons.", "definitions": "A solution energy is that of putting one guest atom in the crystal, and is positive where that costs energy. The guest comes from body-centred cubic K. A removed host atom goes to a reservoir at either of two limits. Each is where the host meets that pure element (body-centred cubic Ta; N₂ gas) or, if that comes first, where the other element's vacancies cost nothing. Each method has its own limits, which are named as in r²SCAN. These are outer bounds, which ignore antisites, the host's other compounds and any that the guest would form. A relaxation volume is by how much the defect would swell the crystal at a fixed shape (which the bulk modulus also assumes), from the cell's pressure. The strain energy is roughly what that swelling would take off the solution energy, and hasn't been taken off. A route's highest saddle includes the making of any vacancy, and so is its activation energy in equilibrium, along its easiest direction. Routes and sites that aren't listed aren't compared, and may be lower.", "known_errors": "These solution energies haven't been checked against measurements. In compounds, activation energies were on average 51% off the measured ones, and 9 of 10 were too high. That misses our mark for the values. In tests, a final mesh 1.6 times as dense moved 9 solution energies by 0.03 eV on average (0.9% of their size, and 0.06 eV at most). Cells of twice the size moved 15 solution energies by 0.05 eV on average (1.4% of their size, and 0.19 eV at most). VASP in our DFT code's place moved 9 solution energies by 0.01 eV on average (0.3% of their size, and 0.03 eV at most).", "host": {"name": "Ta₂N", "structure": "ε-Fe₂N type, a hexagonal metal with half its octahedral holes filled", "space_group": "P-31m (162)", "r²SCAN lattice constants, Å": [5.29, 5.29, 4.931], "r²SCAN bulk modulus, GPa": 298, "supercell": "108 sites, at least 11.67 Å from their images", "formation energy, eV per atom": {"r²SCAN": -1.03, "PBEsol": -1.06, "RPBE": -0.78, "optB86b-vdW": -1.03}, "r²SCAN mean Bader charges, e": {"Ta": 0.93, "N": -1.86}, "r²SCAN chemical potentials, in eV from the pure elements'": {"Ta-rich": {"Ta": 0.0, "N": -3.09}, "N-rich": {"Ta": -1.54, "N": 0.0}}}, "sites": {"on the Ta site": {"solution energy, eV": {"against pure Ta": {"r²SCAN": 5.39, "PBEsol": 5.32, "RPBE": 5.44, "optB86b-vdW": 5.09}, "Ta-rich": {"r²SCAN": 5.39, "PBEsol": 5.32, "RPBE": 5.44, "optB86b-vdW": 5.09}, "N-rich": {"r²SCAN": 3.85, "PBEsol": 3.74, "RPBE": 4.26, "optB86b-vdW": 3.54}}, "agreement": "r²SCAN, PBEsol, RPBE and optB86b-vdW put its value against pure Ta from 5.09 to 5.44 eV, a spread of 6% of r²SCAN's value.", "in r²SCAN": {"guest's nearest atoms' distances, Å": {"N": [2.32, 2.35, 2.35], "Ta": [2.98, 2.98]}, "guest's Bader charge, e": 0.5, "guest's Bader volume, Å³": 12.4, "guest's moment, μB": 0.0, "relaxation volume, Å³": 7.2, "those distances in the perfect crystal, Å": {"N": [2.14, 2.16, 2.16]}, "guest's distance from the site, Å": 0.07, "largest move of a host atom, Å": 0.18, "strain energy of the fixed cell, eV": 0.03, "atoms around the guest (x y z from it, Å)": "N 1.93 0.00 1.27; N -0.91 1.65 -1.40; N -0.91 -1.65 -1.40; Ta 0.94 1.52 2.39; Ta 0.94 -1.52 2.39; Ta -2.62 1.57 -0.08; Ta -2.62 -1.57 -0.08; Ta -1.76 0.00 -2.51; Ta -1.81 0.00 2.50; Ta 2.71 1.55 0.00; Ta 2.71 -1.55 0.00; Ta 0.02 3.12 -0.12; Ta 0.02 -3.12 -0.12; Ta 0.86 -1.57 -2.61; Ta 0.86 1.57 -2.61"}}}, "compared": {"Ta-rich": {"each route's highest saddle over the guest on its lowest site, eV": {"by Ta vacancies": {"r²SCAN": 6.07, "PBEsol": 6.35, "RPBE": 5.6, "optB86b-vdW": 6.14}}}, "N-rich": {"each route's highest saddle over the guest on its lowest site, or in a pair with a vacancy where that lies lower, eV": {"by Ta vacancies": {"r²SCAN": 5.15, "PBEsol": 5.07, "RPBE": 4.81, "optB86b-vdW": 4.95}}, "such a pair's depth under the lowest site, with its vacancy paid for and with no clusters, eV": {"on Ta sites": {"r²SCAN": 0.62, "PBEsol": 0.31, "RPBE": 0.39, "optB86b-vdW": 0.35}}}}, "run_times": ["r²SCAN relaxation of the perfect supercell, in our DFT code (108 atoms): 62 s on 16 vCPUs (AMD EPYC).", "r²SCAN single points at the full cutoff, on the fine mesh with a search for lower electronic states, and on the coarse mesh, in our DFT code (108 atoms): 356 s on 32 vCPUs (AMD EPYC).", "single points in PBEsol, RPBE, optB86b-vdW, in our DFT code (108 atoms): 112 s on 8 vCPUs (AMD EPYC).", "relaxations of a reference crystal or molecule in each functional, in our DFT code, 8 runs (1 to 9 atoms): 5 to 60 s each on 8 vCPUs (AMD EPYC).", "a search for single sites' forms with the learned potential PET-OMat-S 1.0, which only proposes structures (108 atoms): 74 s on 4 vCPUs (AMD EPYC).", "r²SCAN relaxations of one site, in our DFT code (108 atoms): 119 s on 8 vCPUs (AMD EPYC 9755).", "r²SCAN single points at the full cutoff, on the fine mesh with a search for lower electronic states, and on the coarse mesh, in our DFT code (108 atoms): 33 s on one H100.", "single points in PBEsol, RPBE, optB86b-vdW, in our DFT code (108 atoms): 18 s on one H100."]}